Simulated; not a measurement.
{"material": "amorphous Hf₇₆Al₁₉Nb₅ oxide", "family": "amorphous high-κ oxides", "design": {"base": "Hf", "second": "Nb", "second_percent": 5, "third": "Al", "third_percent": 19, "fourth": null, "fourth_percent": 0, "nitrogen": 0}, "nominal_atomic_percent": {"Al": 6.48, "Hf": 25.94, "Nb": 1.71, "O": 65.87}, "method": "One cell of this glass, which learned potentials quenched from the melt and DFT then relaxed. One cell's values scatter about the glass's. Springs kept the hot anions from pairing. So fast a quench leaves more disorder than a real glass has, and the composition may really crystallise or unmix. VASP then calculated the cells in r²SCAN+rVV10 at one k-point, without spin. A cell counts as relaxed if no force is over 0.15 eV/Å. A learned potential proposes how the ions follow a strain or a field, and directions in which it slides are pinned. That can leave one cell's modulus a fifth too high. The moduli are Voigt's averages, an upper bound. Neighbours are counted within 1.32 times the cation's usual distance to its three nearest anions, and their means are over the cations. The mean bond length averages each kind of bond's median. The formation energy is from the elements' crystals and molecules, whose runs had their own cutoff and k-meshes, with no correction. The electrons' responses are plain r²SCAN's. The spectrum is of independent electrons on a finer mesh, with the empty bands raised by HSE06's shift. Tauc's line is fitted where α is 30,000 to 200,000 per cm, and no gap is given where it ends well below the cells' lowest transitions. The index is at 633 nm, from ε∞ in a finite field, with that spectrum's dispersion.", "check_against_measurements": {"summary": "Against measurements on dense films and bulk glasses of oxides and oxynitrides, this method's mean error, and its root-mean-square error in a change, were: density 1% low and 5% (45 cases); Young's modulus 18% low and 21% (29 cases); index 1% high and 3% (34 cases); dielectric constant κ 3% low and 37% (76 cases); Tauc gap 13% low and 23% (31 cases, and 1 with no value). Over amorphous materials of all sorts, they were 1% high and 2% for 50 bond lengths, and 1% high and 13% for 53 coordination numbers. No formation energy or thermal conductivity was compared.", "properties": {"density": {"bar": "met", "least_change_taken_as_resolved": "12%"}, "Young's modulus": {"bar": "missed, with an error in a change of 21% (23% among films), against a bar of 11% and 64% for predicting no change", "least_change_taken_as_resolved": "26%"}, "refractive index": {"bar": "missed, with an error in a change of 4.1% among films, against a bar of 3.5% and 19% for predicting no change", "least_change_taken_as_resolved": "7%"}, "dielectric constant κ": {"bar": "missed, with an error in a change of 37% (45% among films), against a bar of 15% and 90% for predicting no change", "least_change_taken_as_resolved": "57%"}, "Tauc gap": {"bar": "missed, with an error in a change of 23%, against a bar of 9% and 39% for predicting no change", "least_change_taken_as_resolved": "26%"}, "mean bond length": {"bar": "missed, with an error in a change of 2.7% among films, against a bar of 2% and 22% for predicting no change", "least_change_taken_as_resolved": "4%"}, "mean coordination number": {"bar": "missed, with an error in a change of 13% (15% among films), against a bar of 10% and 69% for predicting no change", "least_change_taken_as_resolved": "17%"}}}, "atoms_in_the_cell": {"Al": 6, "Hf": 25, "Nb": 2, "O": 64}, "density_g_per_cm3": 8.655, "youngs_modulus_gpa": 163.352, "mean_coordination": 6.303, "mean_bond_length_angstrom": 2.07, "formation_energy_ev_per_atom": -3.594, "static_dielectric_constant": 18.49, "refractive_index": 2.093, "tauc_gap_ev": 4.774, "bulk_modulus_gpa": 151.789, "shear_modulus_gpa": 61.846, "electronic_dielectric_constant": 4.25, "hse06_gap_between_levels_at_gamma_ev": 4.841, "failures": [], "structure_from_the_learned_potential": {"cubic_cell_side_angstrom": 10.407, "positions_angstrom": {"Al": [[5.733, 8.131, 7.662], [0.394, 2.388, 5.514], [3.837, 4.99, 4.853], [8.875, 4.76, 4.58], [6.123, 10.195, 9.145], [5.893, 6.117, 0.117]], "Hf": [[2.768, 0.83, 9.678], [0.748, 6.166, 9.758], [6.563, 9.819, 2.23], [6.257, 2.984, 10.034], [3.708, 1.522, 3.288], [1.574, 9.179, 1.954], [1.186, 5.848, 5.696], [3.129, 3.769, 0.321], [6.292, 10.235, 5.403], [8.453, 0.885, 7.676], [8.33, 5.809, 8.091], [9.609, 8.561, 4.859], [8.663, 6.267, 2.302], [0.256, 3.269, 8.356], [3.071, 6.195, 2.222], [3.459, 7.955, 9.782], [6.699, 3.555, 6.349], [6.027, 4.382, 2.947], [0.949, 3.44, 2.929], [6.175, 7.1, 4.971], [3.361, 2.157, 6.376], [8.533, 8.333, 0.001], [0.347, 8.964, 7.864], [8.449, 2.121, 2.787], [4.139, 5.058, 7.819]], "Nb": [[3.247, 8.819, 4.921], [10.048, 0.757, 0.335]], "O": [[2.615, 5.181, 9.249], [2.069, 2.272, 4.558], [4.771, 6.056, 3.673], [1.442, 2.32, 6.969], [3.514, 0.947, 7.882], [9.663, 4.744, 9.441], [4.54, 6.995, 0.806], [0.176, 4.142, 4.979], [3.208, 9.609, 0.433], [4.893, 3.185, 7.364], [9.632, 7.383, 8.739], [7.222, 6.827, 9.587], [7.613, 8.584, 4.984], [6.913, 5.521, 1.429], [2.534, 7.794, 3.314], [5.121, 0.771, 2.144], [5.089, 4.661, 9.745], [6.968, 1.541, 6.329], [6.824, 1.36, 9.082], [1.737, 2.661, 9.654], [0.549, 5.203, 7.483], [9.412, 1.922, 9.266], [1.596, 4.875, 1.283], [6.982, 7.029, 6.974], [4.417, 0.696, 5.195], [5.483, 8.83, 3.715], [7.197, 4.044, 8.369], [7.443, 3.383, 4.31], [4.742, 9.219, 8.804], [1.774, 7.695, 8.676], [8.283, 4.906, 6.259], [9.447, 2.441, 6.796], [10.066, 2.398, 1.468], [7.33, 5.802, 3.93], [2.585, 2.608, 2.01], [9.004, 9.847, 9.077], [9.58, 10.004, 6.46], [9.3, 4.333, 2.808], [4.687, 6.866, 8.394], [2.778, 10.152, 3.427], [10.26, 9.2, 0.713], [2.987, 6.875, 5.615], [6.798, 9.701, 7.51], [4.639, 3.348, 4.285], [0.14, 9.261, 3.365], [6.838, 2.966, 1.576], [2.08, 9.432, 6.098], [4.336, 4.523, 1.773], [10.029, 1.925, 3.985], [8.389, 0.539, 1.417], [5.355, 5.294, 6.002], [1.962, 7.348, 0.831], [6.687, 9.38, 0.174], [7.326, 0.561, 3.765], [9.741, 6.698, 0.761], [1.374, 0.646, 1.074], [1.045, 0.095, 8.945], [7.899, 8.123, 2.036], [9.738, 6.517, 4.176], [2.882, 4.418, 6.309], [0.278, 7.596, 6.255], [4.394, 2.187, 10.23], [4.976, 8.544, 6.065], [2.275, 5.044, 3.804]]}}, "structure_relaxed_by_dft": {"cubic_cell_side_angstrom": 10.383, "positions_angstrom": {"Al": [[5.723, 8.119, 7.645], [0.387, 2.363, 5.496], [3.812, 5.018, 4.862], [8.849, 4.73, 4.577], [6.09, 10.18, 9.125], [5.887, 6.095, 0.131]], "Hf": [[2.78, 0.825, 9.641], [0.743, 6.148, 9.738], [6.547, 9.786, 2.219], [6.242, 2.98, 10.006], [3.704, 1.524, 3.267], [1.568, 9.15, 1.929], [1.165, 5.839, 5.674], [3.119, 3.765, 0.319], [6.28, 10.214, 5.387], [8.425, 0.89, 7.66], [8.321, 5.793, 8.071], [9.594, 8.561, 4.863], [8.653, 6.249, 2.314], [0.252, 3.252, 8.325], [3.067, 6.18, 2.225], [3.453, 7.911, 9.758], [6.681, 3.546, 6.335], [6.009, 4.366, 2.954], [0.947, 3.422, 2.919], [6.17, 7.079, 4.961], [3.352, 2.161, 6.34], [8.506, 8.312, 0.011], [0.324, 8.943, 7.873], [8.43, 2.108, 2.762], [4.132, 5.051, 7.798]], "Nb": [[3.258, 8.817, 4.885], [10.04, 0.759, 0.318]], "O": [[2.618, 5.2, 9.234], [2.064, 2.259, 4.532], [4.763, 6.044, 3.665], [1.435, 2.298, 6.944], [3.516, 0.944, 7.844], [9.639, 4.725, 9.427], [4.538, 6.977, 0.822], [0.174, 4.12, 4.97], [3.189, 9.575, 0.423], [4.881, 3.178, 7.359], [9.603, 7.366, 8.732], [7.205, 6.805, 9.571], [7.6, 8.565, 4.965], [6.902, 5.507, 1.444], [2.519, 7.775, 3.314], [5.108, 0.768, 2.119], [5.076, 4.655, 9.723], [6.943, 1.537, 6.313], [6.809, 1.358, 9.064], [1.737, 2.656, 9.623], [0.531, 5.203, 7.475], [9.375, 1.928, 9.239], [1.593, 4.867, 1.277], [6.974, 7.02, 6.959], [4.398, 0.677, 5.166], [5.456, 8.808, 3.706], [7.175, 4.038, 8.349], [7.432, 3.369, 4.305], [4.709, 9.208, 8.78], [1.761, 7.698, 8.662], [8.268, 4.896, 6.247], [9.412, 2.444, 6.772], [10.045, 2.398, 1.446], [7.319, 5.778, 3.932], [2.582, 2.601, 1.991], [8.973, 9.817, 9.047], [9.559, 9.99, 6.441], [9.275, 4.309, 2.804], [4.693, 6.854, 8.385], [2.783, 10.129, 3.391], [10.25, 9.171, 0.686], [2.997, 6.825, 5.605], [6.778, 9.682, 7.494], [4.623, 3.337, 4.309], [0.14, 9.235, 3.346], [6.82, 2.956, 1.576], [2.076, 9.42, 6.049], [4.327, 4.502, 1.776], [10.004, 1.906, 3.967], [8.376, 0.518, 1.398], [5.346, 5.288, 5.992], [1.959, 7.322, 0.832], [6.657, 9.352, 0.17], [7.301, 0.566, 3.748], [9.721, 6.681, 0.768], [1.381, 0.651, 1.081], [1.023, 0.123, 8.931], [7.874, 8.101, 2.036], [9.728, 6.499, 4.181], [2.865, 4.398, 6.303], [0.282, 7.589, 6.257], [4.38, 2.182, 10.201], [4.97, 8.521, 6.05], [2.265, 5.027, 3.797]]}}, "run_times": ["melt and quench on the learned potential PET-MAD-S 1.6 (with VASP's single points, to correct its pressure), 6 runs (97 to 100 atoms): 3,635 to 7,437 s each on 4 vCPUs (AMD EPYC, Intel Xeon).", "r²SCAN+rVV10 relaxation in VASP, 6 runs (97 to 100 atoms): 281 to 765 s each on 16 vCPUs (AMD EPYC, Intel Xeon).", "r²SCAN response to a field in VASP, 4 runs (97 to 100 atoms): 1,140 to 2,340 s each on 16 vCPUs (AMD EPYC, Intel Xeon).", "r²SCAN+rVV10 force constants in VASP, 4 runs (97 to 100 atoms): 478 to 1,006 s each on 16 vCPUs (AMD EPYC, Intel Xeon).", "r²SCAN+rVV10 elastic constants in VASP, 6 runs (97 to 100 atoms): 783 to 1,612 s each on 16 vCPUs (AMD EPYC, Intel Xeon).", "HSE06 levels in VASP, 4 runs (97 to 100 atoms): 208 to 294 s each on 16 vCPUs (AMD EPYC).", "r²SCAN optical spectrum in VASP, 4 runs (97 to 100 atoms): 586 to 1,017 s each on 16 vCPUs (AMD EPYC, Intel Xeon)."]}